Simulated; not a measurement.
{"formula": "GaSi3C3N", "space_group": "Pm", "property": "Pockels effect", "method": {"name": "r²SCAN perturbation theory for χ⁽²⁾, the Raman tensors, the Born charges and the vibrations at Γ, in a clamped cell at 0 K and at low optical frequency", "program": "The DFT code for χ⁽²⁾, the Raman tensors and the refractive indices for the vibrations, the Born charges and the clamped permittivity for the crystal's structure, with our own scripts for combining those by Veithen, Gonze and Ghosez's formula", "known_error": "In our tests on ten bulk crystals with gaps over 1.5 eV in r²SCAN, a main entry was typically 16% from the measured one and 0.6 to 1.3 times it, but three or four times off against films of AlN and GaN, and other entries were rougher."}, "notes": ["r is in Voigt's notation, with x, y and z along a, b and c. Symmetry gives the entries that aren't listed, and all change sign in the inverted crystal.", "Each largest value is over all polarisations of the light and directions of the field. The field's sense, which isn't given, is the one that makes r positive, and its parts' signs follow that.", "A field E changes the refractive index n by −n³rE/2.", "The electrons' and the ions' parts are given for the six largest entries only.", "The remaining notes are on the crystal's structure and ground state.", "The gap in r²SCAN is typically 20 to 30% too narrow, by our tests."], "values": {"largest_r_pm_per_V": 0.4, "largest_n3r_pm_per_V": 6.27, "largest_n3r_over_the_permittivity_along_the_field_pm_per_V": 0.63, "of_the_largest_r": {"light_polarised": "at θ = 65° from z and φ = 137° from x", "field": "at θ = 55° from z and φ = 117° from x", "electrons_part_pm_per_V": 0.52, "ions_part_pm_per_V": -0.13, "clamped_permittivity_along_the_field": 10.0, "vibrations_that_give_most": [{"frequency_cm-1": 542, "part_pm_per_V": -0.09, "kinetic_energy": "89% on N"}, {"frequency_cm-1": 660, "part_pm_per_V": -0.05, "kinetic_energy": "47% on N, 27% on Si and 25% on C"}]}, "r_pm_per_V": {"r62": 0.32, "r53": 0.28, "r21": 0.19, "r11": 0.18, "r33": -0.14, "r31": 0.11, "r23": -0.09, "r42": -0.05, "r51": 0.04, "r13": -0.03}, "electrons_parts_pm_per_V": {"r62": 0.53, "r53": 0.51, "r21": 0.56, "r11": -0.56, "r33": -0.15, "r31": 0.54}, "ions_parts_pm_per_V": {"r62": -0.21, "r53": -0.24, "r21": -0.37, "r11": 0.73, "r33": 0.01, "r31": -0.42}, "refractive_indices_for_light_polarised": {"along b": 2.484, "at θ = 2° from z and φ = 0° from x": 2.49, "at θ = 88° from z and φ = 180° from x": 2.543}}, "structure": {"cell": {"a": 5.072, "b": 3.092, "c": 5.364, "beta": 90.24}, "sites": [["Ga", "1a", 0, 0, 0], ["Si", "1a", 0.4933, 0, 0.6675], ["Si", "1b", 0.5005, 0.5, 0.1738], ["Si", "1b", 0.9893, 0.5, 0.5014], ["C", "1a", 0.3956, 0, 0.0061], ["C", "1a", 0.8629, 0, 0.652], ["C", "1b", 0.3637, 0.5, 0.5009], ["N", "1b", 0.8582, 0.5, 0.1903]], "relaxed_in": "r²SCAN", "starting_structure": "a calculated one from the Alexandria database"}, "ground_state": {"method": "r²SCAN", "program": "dft", "energy_above_hull_meV_per_atom": 43, "magnetic_order": "none"}, "notes_on_the_results": {"notes": ["The electrons' response keeps r²SCAN's own gap, which is about 3.4 eV on its k-mesh, though a mesh can miss the band edges. The cell is clamped, as above its acoustic resonances, so the part that a piezoelectric strain adds is left out.", "The product n³r is largest for about the same light and field as r.", "The ratio of n³r to the clamped permittivity along the field is largest for about the same light and field as r.", "The structure was relaxed with older ones, and in this build has forces of up to 0.02 eV/Å. The vibrations and the Born charges have the older ones too."]}, "run_times": {"this_property": ["r²SCAN DFPT Γ-point phonons, permittivity and Born charges with their ground state (8 atoms, 108 k-points, further k-points of its own for the field's response): 16 s on 16 vCPUs (AMD EPYC).", "r²SCAN DFPT Raman tensors and χ⁽²⁾ with their ground state (8 atoms, 45 k-points, further k-points of its own for the field's response): 68 s on 16 vCPUs (Intel Xeon).", "Together these used 22 vCPU-minutes."]}}